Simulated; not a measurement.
{"formula": "AgBiCr2O8", "space_group": "I-4", "property": "point defect", "of": {"defect": "interstitial O"}, "method": {"name": "HSE06 supercell at one k-point, with the atoms held where r²SCAN left them after a search in PBEsol, and corrected for its size", "program": "VASP 6.6.1, with our DFT code for the band gap and the permittivities, and pydefect 0.10.1 for the correction"}, "notes": ["Charges from +2 to −2 were calculated, in a supercell of 60 atoms whose images lie 9.9 Å apart. There, at one mean-value k-point, away from Γ, VASP relaxed 17 defect structures with PBEsol, and then, with r²SCAN, the best at each charge that the defect held. A relaxation stops, often at its first step in the second functional, once it is predicted to gain under 4 meV more in the first or 8 meV in the second, and that gain is counted. One that runs out of steps may have up to 50 meV left. The size correction (after Kumagai and Oba) uses a static permittivity taken as 139 to over 200 by axis. In our DFT code's perturbation theory with r²SCAN a polar vibration is imaginary, at 24i cm⁻¹, so the crystal has no static permittivity of its own, and that vibration is taken as real and very soft.", "Each charge's spin was chosen at a k-point that splits degenerate levels, and in PBEsol unless another came close there, so a higher one may be the true one. Only its likeliest places were calculated, so a lower one may have been missed. Only the nearest neighbours are listed, so longer bonds may be left out.", "In such a compound of Bi and Cr, HSE06's gap may be too wide as well as too narrow, and the levels' depths err with it.", "The remaining notes are on the crystal's structure and ground state.", "The gap in r²SCAN is typically 20 to 30% too narrow, by our tests.", "With spin–orbit coupling a gap in r²SCAN is usually too narrow, so it needn't be nearer the real one than the gap without."], "caution": "Some of these results are doubtful; see the notes after them.", "structure": {"cell": {"a": 5.069, "c": 11.626}, "sites": [["Ag", "2a", 0, 0, 0], ["Bi", "2c", 0, 0.5, 0.25], ["Cr", "2b", 0, 0, 0.5], ["Cr", "2d", 0, 0.5, 0.75], ["O", "8g", 0.1232, 0.2398, 0.4201], ["O", "8g", 0.1295, 0.7435, 0.8259]], "relaxed_in": "r²SCAN", "starting_structure": "a measured one from the Crystallography Open Database"}, "values": {"host_band_gap_eV": 2.54, "stable_charges": null, "transition_levels": [{"charges": "+2/+1", "above_valence_band_eV": 0.58, "below_conduction_band_eV": 1.97}, {"charges": "+1/0", "above_valence_band_eV": 1.02, "below_conduction_band_eV": 1.52}, {"charges": "0/-2", "above_valence_band_eV": 1.69, "below_conduction_band_eV": 0.85}]}, "ground_state": {"method": "r²SCAN", "program": "our DFT code", "energy_above_hull_meV_per_atom": 0, "magnetic_order": "none"}, "notes_on_the_results": {"notes": ["By its imaginary polar vibration the perfect crystal would distort at 0 K, and these numbers are for the undistorted form.", "VASP then ran HSE06 on six of the defect's structures and on the perfect cell, with the atoms held. Those are the states that were stable in r²SCAN or might become so, and the hybrid hasn't tested any other charge. The valence-band top is the perfect cell's highest level, moved by r²SCAN's step from its k-point to the true top, and the gap of 2.5 eV is HSE06's by our DFT code. These values leave out spin–orbit coupling, which narrows the ground state's gap by 0.21 eV.", "The study in r²SCAN has these doubts. A separate search, for the crystal's doping limits, found this defect lower, with a formation energy at the valence-band top of 7.36 eV at a charge of −3. So which charges are stable isn't settled, nor is any level or energy that this undercuts. The hybrid ran only on its structures, so a level beside a charge of −3 isn't settled here either.", "As the Fermi level rises through the gap, the defect's charge seems to go from +2 to +1, then 0, then −2. (+2/+1) lies 0.58 eV above the valence-band top and 1.97 eV below the conduction-band bottom. (+1/0) lies 1.02 eV above the valence-band top and 1.52 eV below the conduction-band bottom. (0/−2) lies 1.69 eV above the valence-band top and 0.85 eV below the conduction-band bottom. It takes more than one electron at once (negative U), and there the charge −1 lies 0.72 eV higher.", "Counting from the valence-band top, the study from r²SCAN's energies, in the same gap, has (+2/+1) at 0.90 eV; (+1/0) at 1.13 eV; (0/−2) at 1.66 eV.", "At a charge of −2, it has 1 Cr at 1.95 Å and 2 Bi at 2.22 Å, and one O atom has moved 1.4 Å away from it. At a charge of 0, it has 1 O at 1.46 Å. At a charge of +1, with one unpaired electron and 58% of the atoms' spin on two O, it has 1 O at 1.34 Å. At a charge of +2, it has 1 O at 1.30 Å.", "At a charge of +2, HSE06 leaves a force of 2.1 eV/Å, net of any in the perfect cell, on an atom, so that state might gain up to some tenths of an eV by relaxing."], "on_the_method": {"known_error": "This sort of defect wasn't checked systematically, but donors' levels deeper than 0.1 eV were 0.3 eV from measured ones on average, and anion vacancies' 0.5 eV."}}, "run_times": {"this_property": ["Our DFT code, r²SCAN single point (12 atoms, 75 k-points): 8 s on 4 vCPUs (Intel Xeon).", "Our DFT code, HSE06 single point with band energies (12 atoms, 75 k-points, bands at 5 k-points): 2.1 min on 16 vCPUs (Intel Xeon).", "Our DFT code, r²SCAN single point with band energies (12 atoms, 128 k-points, bands at 4 k-points): 11 s on 4 vCPUs (Intel Xeon).", "Our DFT code, r²SCAN DFPT Γ-point phonons, permittivity and Born charges with their ground state (12 atoms, 128 k-points, further k-points of its own for the field's response): 30 s on 16 vCPUs (AMD EPYC).", "Our DFT code, r²SCAN DFPT Γ-point phonons with their ground state (12 atoms, 432 k-points): 62 s on 16 vCPUs (AMD EPYC).", "pydefect, finite-size charge corrections, 28 runs: 2 to 5 s each on 4 vCPUs, summing to 82 s.", "Its runs, timed or not, include those on the perfect crystal, and the semilocal search for the defect's structures."]}}